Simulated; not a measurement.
{"formula": "K4B10O15(OH)4", "space_group": "C2/c", "property": "point defect", "of": {"defect": "Be on B's site", "site": ["B", "8f", 0.036, 0.34, 0.83]}, "method": {"name": "HSE06 supercell at one k-point, with the atoms held where r²SCAN left them after a search in PBEsol, and corrected for its size", "program": "VASP 6.6.1, with our DFT code for the band gap and the permittivities, and pydefect 0.10.1 for the correction"}, "notes": ["Charges from +1 to −1 were calculated, in a supercell of 148 atoms whose images lie 9.6 Å apart. There, at one mean-value k-point, away from Γ, VASP relaxed ten defect structures with PBEsol, and then, with r²SCAN, the best at each charge that the defect held. A relaxation stops, often at its first step in the second functional, once it is predicted to gain under 4 meV more in the first or 8 meV in the second, and that gain is counted. One that runs out of steps may have up to 50 meV left. The size correction (after Kumagai and Oba) uses a static permittivity of 4.8 to 5.6 by axis. Of three sites it is on the one that is lowest at a charge of −1, by 0.37 and 0.56 eV in PBEsol. Its other charges were started only there, and on another site its levels may differ. Of the five sites that B has, only three were calculated.", "The remaining notes are on the crystal's structure and ground state.", "The gap in r²SCAN is typically 20 to 30% too narrow, by our tests."], "caution": "Some of these results are doubtful; see the notes after them.", "values": {"stable_charges": null, "transition_levels": null}, "structure": {"cell": {"a": 18.021, "b": 6.852, "c": 13.239, "beta": 95.19}, "sites": [["K", "8f", 0.0611, 0.1333, 0.4326], ["K", "8f", 0.2162, 0.3907, 0.347], ["H", "8f", 0.0625, 0.3428, 0.2239], ["H", "8f", 0.1684, 0.0912, 0.8451], ["B", "8f", 0.036, 0.34, 0.83], ["B", "8f", 0.0828, 0.1569, 0.6879], ["B", "8f", 0.109, 0.3909, 0.9977], ["B", "8f", 0.1303, 0.1645, 0.1453], ["B", "8f", 0.2259, 0.4038, 0.0993], ["O", "4e", 0, 0.5392, 0.25], ["O", "8f", 0.019, 0.2063, 0.6299], ["O", "8f", 0.0731, 0.4598, 0.9104], ["O", "8f", 0.0887, 0.2327, 0.0495], ["O", "8f", 0.0939, 0.2267, 0.233], ["O", "8f", 0.0957, 0.2191, 0.7866], ["O", "8f", 0.136, 0.0474, 0.6455], ["O", "8f", 0.1739, 0.4949, 0.0317], ["O", "8f", 0.2049, 0.0123, 0.8883], ["O", "8f", 0.2089, 0.2414, 0.1503]], "relaxed_in": "r²SCAN", "starting_structure": "a measured one from the Crystallography Open Database"}, "ground_state": {"method": "r²SCAN", "program": "our DFT code", "energy_above_hull_meV_per_atom": 0, "magnetic_order": "none"}, "notes_on_the_results": {"notes": ["VASP then ran HSE06 on three of the defect's structures and on the perfect cell, with the atoms held. Those are the states that were stable in r²SCAN or might become so, and the hybrid hasn't tested any other charge. The valence-band top is the perfect cell's highest level, moved by r²SCAN's step from its k-point to the true top, and the gap of 7.0 eV is HSE06's by our DFT code.", "Its levels in HSE06 aren't settled, since not every run finished soundly.", "Counting from the valence-band top, the study from r²SCAN's energies, in the same gap, has (+1/0) at 0.28 eV; (0/−1) at 1.78 eV. Not all of that study's levels are settled.", "These further numbers aren't settled. By HSE06's own states, at 0 and −1, (0/−1) lies 1.68 eV above the valence-band top."], "on_the_method": {"known_error": "Only two deep acceptors' levels were checked, which were 0.06 and 0.13 eV deeper than measured."}}, "run_times": {"this_property": ["Our DFT code, r²SCAN single point (74 atoms, 15 k-points): 25 s on 16 vCPUs (Intel Xeon).", "Our DFT code, HSE06 single point with band energies (74 atoms, 9 k-points, bands at 1 k-point): 3.9 min on 32 vCPUs (Intel Xeon).", "Our DFT code, r²SCAN single point with band energies (74 atoms, 30 k-points, bands at 4 k-points): 21 s on 16 vCPUs (Intel Xeon).", "Our DFT code, r²SCAN DFPT Γ-point phonons, permittivity and Born charges with their ground state (74 atoms, 15 k-points, further k-points of its own for the field's response): 6.8 min on 16 vCPUs (Intel Xeon).", "pydefect, finite-size charge corrections, 11 runs: 1 to 4 s each on 4 vCPUs, summing to 28 s.", "Its runs, timed or not, include those on the perfect crystal, and the semilocal search for the defect's structures."]}}